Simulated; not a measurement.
{"formula": "HgIn2Se4", "space_group": "I-4", "property": "relaxed structure and ground state", "method": {"name": "revPBE+D3", "program": "dft", "in_general": "The crystal is relaxed with density functional theory in a plane-wave PAW code, using revPBE+D3, with spin. That is revPBE, a GGA functional, with the D3(BJ) correction for dispersion forces. DFT starts from a learned potential's guess (PET-MAD or PET-OMat) where that lies near the starting structure, and from the starting structure too where the guess goes far. A few collinear magnetic orders are tried wherever a moment survives, and the relaxation keeps the starting symmetry unless such an order lowers it. All this is at 0 K, for perfectly ordered crystals, without zero-point energy, spin–orbit coupling or a Hubbard U."}, "values": {"volume_Å3_per_atom": 27.87, "density_g_per_cm3": 6.35, "formation_energy_eV_per_atom": -0.415, "band_gap_eV": 0.64, "least_direct_gap_eV": 0.64, "magnetic_order": "none"}, "structure": {"cell": {"a": 5.82, "c": 11.517}, "sites": [["Hg", "2a", 0, 0, 0], ["In", "2b", 0, 0, 0.5], ["In", "2c", 0, 0.5, 0.25], ["Se", "8g", 0.2143, 0.2755, 0.6421]], "relaxed_in": "revPBE+D3", "starting_structure": "a measured one from the Crystallography Open Database", "before_relaxation": {"space_group": "I-4", "cell": {"a": 5.764, "c": 11.8}, "sites": [["Hg", "2a", 0, 0, 0], ["In", "2b", 0, 0, 0.5], ["In", "2c", 0, 0.5, 0.25], ["Se", "8g", 0.23, 0.27, 0.637]]}}, "measured": ["Measured at an unlisted temperature: a = 5.764 Å and c = 11.800 Å (Hahn et al., Zeitschrift für anorganische und allgemeine Chemie 279, 241, 1955; COD 1537377). The relaxed volume is 0.5% smaller. In the measured cell, the relaxed fractional coordinates put every atom within 0.12 Å of its measured place."], "notes_on_the_results": {"notes": ["Relaxed HgIn₂Se₄: space group I-4, 7 atoms in the primitive cell, 27.87 Å³ per atom, 6.35 g/cm³", "Neighbours: Hg has 4 Se at 2.67 Å [HgSe₄ tetrahedron, angles 105 to 112°]. In1 has 4 Se at 2.61 Å [InSe₄ tetrahedron, angles 102 to 113°]. In2 has 4 Se at 2.62 Å [InSe₄ tetrahedron, angles 103 to 123°]. Se has 2 In at 2.61 and 2.62 Å and 1 Hg at 2.67 Å.", "Formation energy: −0.415 eV per atom, from bcc Hg (space group Im-3m; revPBE+D3 puts this form 12 meV per atom lower than α-Hg), fcc In (space group Fm-3m, not its usual form) and trigonal Se (space group P3_121).", "Magnetism: no moments survive from a start with parallel spins.", "Band gap (revPBE+D3): 0.64 eV, direct, at Γ."]}, "run_times": {"this_calculation": ["revPBE+D3 single point, 3 runs (7 atoms): from 12 s (200 k-points) to 16 s (4×4×4 k-mesh, spin-polarised) on 4 vCPUs (Intel Xeon), summing to 42 s.", "revPBE+D3 relaxation (7 atoms, 5×5×5 k-mesh, 6 steps): 15 s on 4 vCPUs (Intel Xeon).", "revPBE+D3 single point with band energies, 2 runs (7 atoms, 128 k-points): 8 s (bands at 3 k-points) and 25 s (bands at 97 k-points) on 4 vCPUs (Intel Xeon).", "s-dftd3, D3 dispersion energies at several volumes (7 atoms): 1 s on 4 vCPUs (AMD EPYC).", "Together these used 6.1 vCPU-minutes."]}}